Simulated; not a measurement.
{"series": "A radical breaks one of a surface atom's bonds (the etchant: X; the surface: Si(100)-(2×1), with one H on each dimer atom; the site: 1; the bond: to *Si (a back bond); the atom's end groups: X₂; the atom's bonds to the solid: 2; the atom that the radical attacks: the reacting one; the earlier steps: 1 × HX)", "what_changes": "the halogen X", "about": "These values are gathered from the members' own records, and the series may have further members that aren't given here. A pair of members is compared in the methods that have both. The methods disagree on it if two put it in opposite orders, each by more than any stated margin, and it's otherwise too close to tell if one is within that margin. Signs are counted likewise. A percentage is null where the mean size is within the margin. Agreement between methods doesn't show that they're right.", "quantities": [{"quantity": "the barrier from the lowest earlier minimum on the surface to the saddle, in eV", "methods_and_checks": ["Plane-wave PAW DFT on slabs in the DFT code, with no zero-point terms. A learned potential proposed the structures, r²SCAN+rVV10 converged them, and any other method is a single point on those. For five abstractions of H from silanes and germane by H or Br atoms in the gas, whose measured activation energies are 0.03 to 0.22 eV, r²SCAN+rVV10 and HSE06-D3(BJ) gave no barrier, and CCSD(T) on r²SCAN+rVV10's paths was 67% too low, so all missed our mark. The highest step of one atom's removal didn't predict the measured activation energies of eight whole etches of Si and SiO₂, and missed our mark. Three of those, all by halogens or their atoms, had a stage for which no path to a stable product was found, and the other five were off by 0.8 eV on average (about 80%). RPBE has no dispersion term, so can put a state that dispersion binds, as it does a large adsorbed molecule, far too high. The methods' agreement is therefore also counted without it. A value “on a cluster” is a hybrid's on the slab, corrected to the named method on a cluster that is cut from it, and so isn't independent of that hybrid's."], "members": [{"member": "F", "note": "A path with no barrier was found. Its path was found by leading the etchant in along one line, and a free one may react elsewhere first."}, {"member": "Cl", "note": "A path with no barrier was found. A search for the etchant's first reaction there has a record of its own. Its path was found by leading the etchant in along one line, and a free one may react elsewhere first."}, {"member": "Br", "note": "Its own record lists a doubt. One of its states has partly filled levels, and so no true spin state. Its saddle comes after the etchant has bound, which it did with no barrier. Its path was found by leading the etchant in along one line, and a free one may react elsewhere first.", "r²SCAN+rVV10": 0.04, "HSE06-D3(BJ)": -0.05, "rev-vdW-DF2": 0.05, "RPBE": 0.06}, {"member": "I", "note": "Its own record lists a doubt. One of its states has partly filled levels, and so no true spin state. Its path was found by leading the etchant in along one line, and a free one may react elsewhere first.", "r²SCAN+rVV10": 0.22, "CCSD(T) on a cluster": 0.35, "HSE06-D3(BJ)": 0.32, "rev-vdW-DF2": 0.06, "RPBE": 0.29, "ωB97M-V on a cluster": 0.34}], "agreement": {"margin": 0.03, "all methods but RPBE and CCSD(T) on a cluster and ωB97M-V on a cluster": {"on_each_member's_sign": {"agree": 1, "disagree": 1}, "on_each_pair's_order": {"agree": 0, "disagree": 0, "too_close_to_tell": 1}}, "all methods": {"on_each_member's_sign": {"agree": 1, "disagree": 1}, "on_each_pair's_order": {"agree": 0, "disagree": 0, "too_close_to_tell": 1}}, "HSE06-D3(BJ) against r²SCAN+rVV10": {"on_each_member's_sign": {"agree": 1, "disagree": 1}, "on_each_pair's_order": {"agree": 1, "disagree": 0}, "mean_difference": 0.005, "mean_absolute_difference_as_percent_of_the_mean_size": 73.1, "mean_absolute_difference_in_changes_between_members_as_percent_of_their_mean_size": 105.6}, "rev-vdW-DF2 against r²SCAN+rVV10": {"on_each_member's_sign": {"agree": 2, "disagree": 0}, "on_each_pair's_order": {"agree": 0, "disagree": 0, "too_close_to_tell": 1}, "mean_difference": -0.075, "mean_absolute_difference_as_percent_of_the_mean_size": 65.4, "mean_absolute_difference_in_changes_between_members_as_percent_of_their_mean_size": 94.4}, "RPBE against r²SCAN+rVV10": {"on_each_member's_sign": {"agree": 2, "disagree": 0}, "on_each_pair's_order": {"agree": 1, "disagree": 0}, "mean_difference": 0.045, "mean_absolute_difference_as_percent_of_the_mean_size": 34.6, "mean_absolute_difference_in_changes_between_members_as_percent_of_their_mean_size": 27.8}}}, {"quantity": "the largest rise on the whole way from the reactants to the products, any desorption included, in eV", "methods_and_checks": ["Plane-wave PAW DFT on slabs in the DFT code, with no zero-point terms. A learned potential proposed the structures, r²SCAN+rVV10 converged them, and any other method is a single point on those. For five abstractions of H from silanes and germane by H or Br atoms in the gas, whose measured activation energies are 0.03 to 0.22 eV, r²SCAN+rVV10 and HSE06-D3(BJ) gave no barrier, and CCSD(T) on r²SCAN+rVV10's paths was 67% too low, so all missed our mark. The highest step of one atom's removal didn't predict the measured activation energies of eight whole etches of Si and SiO₂, and missed our mark. Three of those, all by halogens or their atoms, had a stage for which no path to a stable product was found, and the other five were off by 0.8 eV on average (about 80%). RPBE has no dispersion term, so can put a state that dispersion binds, as it does a large adsorbed molecule, far too high. The methods' agreement is therefore also counted without it. A value “on a cluster” is a hybrid's on the slab, corrected to the named method on a cluster that is cut from it, and so isn't independent of that hybrid's."], "members": [{"member": "F", "note": "No saddle was found. Its own record lists a doubt. Its path was found by leading the etchant in along one line, and a free one may react elsewhere first.", "r²SCAN+rVV10": 0.0}, {"member": "Cl", "note": "A path with no barrier was found. The rise from the adsorbed complex is unknown. A search for the etchant's first reaction there has a record of its own. Its path was found by leading the etchant in along one line, and a free one may react elsewhere first."}, {"member": "Br", "note": "Its own record lists a doubt. One of its states has partly filled levels, and so no true spin state. Its saddle comes after the etchant has bound, which it did with no barrier. Its path was found by leading the etchant in along one line, and a free one may react elsewhere first.", "r²SCAN+rVV10": 0.04, "HSE06-D3(BJ)": 0.0, "rev-vdW-DF2": 0.05, "RPBE": 0.06}, {"member": "I", "note": "Its own record lists a doubt. One of its states has partly filled levels, and so no true spin state. Its path was found by leading the etchant in along one line, and a free one may react elsewhere first.", "r²SCAN+rVV10": 0.22, "CCSD(T) on a cluster": 0.35, "HSE06-D3(BJ)": 0.32, "rev-vdW-DF2": 0.06, "RPBE": 0.29, "ωB97M-V on a cluster": 0.34}], "agreement": {"margin": 0.03, "all methods but RPBE and CCSD(T) on a cluster and ωB97M-V on a cluster": {"on_each_member's_sign": {"agree": 1, "disagree": 0, "too_close_to_tell": 1}, "on_each_pair's_order": {"agree": 0, "disagree": 0, "too_close_to_tell": 1}}, "all methods": {"on_each_member's_sign": {"agree": 1, "disagree": 0, "too_close_to_tell": 1}, "on_each_pair's_order": {"agree": 0, "disagree": 0, "too_close_to_tell": 1}}, "HSE06-D3(BJ) against r²SCAN+rVV10": {"on_each_member's_sign": {"agree": 1, "disagree": 0, "too_close_to_tell": 1}, "on_each_pair's_order": {"agree": 1, "disagree": 0}, "mean_difference": 0.03, "mean_absolute_difference_as_percent_of_the_mean_size": 53.8, "mean_absolute_difference_in_changes_between_members_as_percent_of_their_mean_size": 77.8}, "rev-vdW-DF2 against r²SCAN+rVV10": {"on_each_member's_sign": {"agree": 2, "disagree": 0}, "on_each_pair's_order": {"agree": 0, "disagree": 0, "too_close_to_tell": 1}, "mean_difference": -0.075, "mean_absolute_difference_as_percent_of_the_mean_size": 65.4, "mean_absolute_difference_in_changes_between_members_as_percent_of_their_mean_size": 94.4}, "RPBE against r²SCAN+rVV10": {"on_each_member's_sign": {"agree": 2, "disagree": 0}, "on_each_pair's_order": {"agree": 1, "disagree": 0}, "mean_difference": 0.045, "mean_absolute_difference_as_percent_of_the_mean_size": 34.6, "mean_absolute_difference_in_changes_between_members_as_percent_of_their_mean_size": 27.8}}}, {"quantity": "the saddle's energy from the gas, in eV", "methods_and_checks": ["Plane-wave PAW DFT on slabs in the DFT code, with no zero-point terms. A learned potential proposed the structures, r²SCAN+rVV10 converged them, and any other method is a single point on those. For five abstractions of H from silanes and germane by H or Br atoms in the gas, whose measured activation energies are 0.03 to 0.22 eV, r²SCAN+rVV10 and HSE06-D3(BJ) gave no barrier, and CCSD(T) on r²SCAN+rVV10's paths was 67% too low, so all missed our mark. The highest step of one atom's removal didn't predict the measured activation energies of eight whole etches of Si and SiO₂, and missed our mark. Three of those, all by halogens or their atoms, had a stage for which no path to a stable product was found, and the other five were off by 0.8 eV on average (about 80%). RPBE has no dispersion term, so can put a state that dispersion binds, as it does a large adsorbed molecule, far too high. The methods' agreement is therefore also counted without it. A value “on a cluster” is a hybrid's on the slab, corrected to the named method on a cluster that is cut from it, and so isn't independent of that hybrid's."], "members": [{"member": "F", "note": "A path with no barrier was found. Its path was found by leading the etchant in along one line, and a free one may react elsewhere first."}, {"member": "Cl", "note": "A path with no barrier was found. A search for the etchant's first reaction there has a record of its own. Its path was found by leading the etchant in along one line, and a free one may react elsewhere first."}, {"member": "Br", "note": "Its own record lists a doubt. One of its states has partly filled levels, and so no true spin state. Its saddle comes after the etchant has bound, which it did with no barrier. Its path was found by leading the etchant in along one line, and a free one may react elsewhere first.", "r²SCAN+rVV10": -1.07, "HSE06-D3(BJ)": -0.91, "rev-vdW-DF2": -1.21, "RPBE": -0.62}, {"member": "I", "note": "Its own record lists a doubt. One of its states has partly filled levels, and so no true spin state. Its path was found by leading the etchant in along one line, and a free one may react elsewhere first.", "r²SCAN+rVV10": -0.36, "CCSD(T) on a cluster": -0.07, "HSE06-D3(BJ)": -0.32, "rev-vdW-DF2": -0.59, "RPBE": 0.14, "ωB97M-V on a cluster": -0.12}], "agreement": {"margin": 0.03, "all methods but RPBE and CCSD(T) on a cluster and ωB97M-V on a cluster": {"on_each_member's_sign": {"agree": 2, "disagree": 0}, "on_each_pair's_order": {"agree": 1, "disagree": 0}}, "all methods": {"on_each_member's_sign": {"agree": 1, "disagree": 1}, "on_each_pair's_order": {"agree": 1, "disagree": 0}}, "HSE06-D3(BJ) against r²SCAN+rVV10": {"on_each_member's_sign": {"agree": 2, "disagree": 0}, "on_each_pair's_order": {"agree": 1, "disagree": 0}, "mean_difference": 0.1, "mean_absolute_difference_as_percent_of_the_mean_size": 14.0, "mean_absolute_difference_in_changes_between_members_as_percent_of_their_mean_size": 16.9}, "rev-vdW-DF2 against r²SCAN+rVV10": {"on_each_member's_sign": {"agree": 2, "disagree": 0}, "on_each_pair's_order": {"agree": 1, "disagree": 0}, "mean_difference": -0.185, "mean_absolute_difference_as_percent_of_the_mean_size": 25.9, "mean_absolute_difference_in_changes_between_members_as_percent_of_their_mean_size": 12.7}, "RPBE against r²SCAN+rVV10": {"on_each_member's_sign": {"agree": 1, "disagree": 1}, "on_each_pair's_order": {"agree": 1, "disagree": 0}, "mean_difference": 0.475, "mean_absolute_difference_as_percent_of_the_mean_size": 66.4, "mean_absolute_difference_in_changes_between_members_as_percent_of_their_mean_size": 7.0}}}, {"quantity": "the reaction energy, in eV", "methods_and_checks": ["Plane-wave PAW DFT on slabs in the DFT code, with no zero-point terms. A learned potential proposed the structures, r²SCAN+rVV10 converged them, and any other method is a single point on those. For five abstractions of H from silanes and germane by H or Br atoms in the gas, whose measured activation energies are 0.03 to 0.22 eV, r²SCAN+rVV10 and HSE06-D3(BJ) gave no barrier, and CCSD(T) on r²SCAN+rVV10's paths was 67% too low, so all missed our mark. The highest step of one atom's removal didn't predict the measured activation energies of eight whole etches of Si and SiO₂, and missed our mark. Three of those, all by halogens or their atoms, had a stage for which no path to a stable product was found, and the other five were off by 0.8 eV on average (about 80%). RPBE has no dispersion term, so can put a state that dispersion binds, as it does a large adsorbed molecule, far too high. The methods' agreement is therefore also counted without it. A value “on a cluster” is a hybrid's on the slab, corrected to the named method on a cluster that is cut from it, and so isn't independent of that hybrid's."], "members": [{"member": "F", "note": "Its own record lists a doubt.", "r²SCAN+rVV10": -4.03, "CCSD(T) on a cluster": -3.93, "HSE06-D3(BJ)": -3.8, "rev-vdW-DF2": -4.1, "RPBE": -3.67, "ωB97M-V on a cluster": -3.93}, {"member": "Cl", "note": "Its own record lists a doubt. A search for the etchant's first reaction there has a record of its own.", "r²SCAN+rVV10": -1.96, "CCSD(T) on a cluster": -1.74, "HSE06-D3(BJ)": -1.87, "rev-vdW-DF2": -1.91, "RPBE": -1.59, "ωB97M-V on a cluster": -1.89}, {"member": "Br", "note": "Its own record lists a doubt. One of its states has partly filled levels, and so no true spin state.", "r²SCAN+rVV10": -1.37, "CCSD(T) on a cluster": -1.15, "HSE06-D3(BJ)": -1.29, "rev-vdW-DF2": -1.31, "RPBE": -0.96, "ωB97M-V on a cluster": -1.17}, {"member": "I", "note": "Its own record lists a doubt. One of its states has partly filled levels, and so no true spin state.", "r²SCAN+rVV10": -0.79, "CCSD(T) on a cluster": -0.6, "HSE06-D3(BJ)": -0.8, "rev-vdW-DF2": -0.79, "RPBE": -0.38, "ωB97M-V on a cluster": -0.59}], "agreement": {"margin": 0.03, "all methods but CCSD(T) on a cluster and RPBE and ωB97M-V on a cluster": {"on_each_member's_sign": {"agree": 4, "disagree": 0}, "on_each_pair's_order": {"agree": 6, "disagree": 0}}, "all methods": {"on_each_member's_sign": {"agree": 4, "disagree": 0}, "on_each_pair's_order": {"agree": 6, "disagree": 0}}, "HSE06-D3(BJ) against r²SCAN+rVV10": {"on_each_member's_sign": {"agree": 4, "disagree": 0}, "on_each_pair's_order": {"agree": 6, "disagree": 0}, "mean_difference": 0.0975, "mean_absolute_difference_as_percent_of_the_mean_size": 5.0, "mean_absolute_difference_in_changes_between_members_as_percent_of_their_mean_size": 7.1}, "rev-vdW-DF2 against r²SCAN+rVV10": {"on_each_member's_sign": {"agree": 4, "disagree": 0}, "on_each_pair's_order": {"agree": 6, "disagree": 0}, "mean_difference": 0.01, "mean_absolute_difference_as_percent_of_the_mean_size": 2.2, "mean_absolute_difference_in_changes_between_members_as_percent_of_their_mean_size": 4.3}, "CCSD(T) on a cluster against r²SCAN+rVV10": {"on_each_member's_sign": {"agree": 4, "disagree": 0}, "on_each_pair's_order": {"agree": 6, "disagree": 0}, "mean_difference": 0.183, "mean_absolute_difference_as_percent_of_the_mean_size": 9.0, "mean_absolute_difference_in_changes_between_members_as_percent_of_their_mean_size": 3.8}, "RPBE against r²SCAN+rVV10": {"on_each_member's_sign": {"agree": 4, "disagree": 0}, "on_each_pair's_order": {"agree": 6, "disagree": 0}, "mean_difference": 0.388, "mean_absolute_difference_as_percent_of_the_mean_size": 19.0, "mean_absolute_difference_in_changes_between_members_as_percent_of_their_mean_size": 1.8}, "ωB97M-V on a cluster against r²SCAN+rVV10": {"on_each_member's_sign": {"agree": 4, "disagree": 0}, "on_each_pair's_order": {"agree": 6, "disagree": 0}, "mean_difference": 0.143, "mean_absolute_difference_as_percent_of_the_mean_size": 7.0, "mean_absolute_difference_in_changes_between_members_as_percent_of_their_mean_size": 4.8}}}, {"quantity": "the adsorption energy, in eV", "methods_and_checks": ["Plane-wave PAW DFT on slabs in the DFT code, with no zero-point terms. A learned potential proposed the structures, r²SCAN+rVV10 converged them, and any other method is a single point on those. For five abstractions of H from silanes and germane by H or Br atoms in the gas, whose measured activation energies are 0.03 to 0.22 eV, r²SCAN+rVV10 and HSE06-D3(BJ) gave no barrier, and CCSD(T) on r²SCAN+rVV10's paths was 67% too low, so all missed our mark. The highest step of one atom's removal didn't predict the measured activation energies of eight whole etches of Si and SiO₂, and missed our mark. Three of those, all by halogens or their atoms, had a stage for which no path to a stable product was found, and the other five were off by 0.8 eV on average (about 80%). RPBE has no dispersion term, so can put a state that dispersion binds, as it does a large adsorbed molecule, far too high. The methods' agreement is therefore also counted without it. A value “on a cluster” is a hybrid's on the slab, corrected to the named method on a cluster that is cut from it, and so isn't independent of that hybrid's."], "members": [{"member": "Cl", "note": "Its own record lists a doubt. A search for the etchant's first reaction there has a record of its own. It rests on a state in which the gas has taken part of an electron from the slab with no covalent bond, which semilocal DFT probably puts too low. Here the adsorbed radical has already lost most of its spin, and so is chemically bound.", "r²SCAN+rVV10": -1.35, "HSE06-D3(BJ)": -1.1, "rev-vdW-DF2": -1.57, "RPBE": -0.89}, {"member": "I", "note": "Its own record lists a doubt. One of its states has partly filled levels, and so no true spin state.", "r²SCAN+rVV10": -0.59, "CCSD(T) on a cluster": -0.42, "HSE06-D3(BJ)": -0.64, "rev-vdW-DF2": -0.65, "RPBE": -0.15, "ωB97M-V on a cluster": -0.46}], "agreement": {"margin": 0.03, "all methods but RPBE and CCSD(T) on a cluster and ωB97M-V on a cluster": {"on_each_member's_sign": {"agree": 2, "disagree": 0}, "on_each_pair's_order": {"agree": 1, "disagree": 0}}, "all methods": {"on_each_member's_sign": {"agree": 2, "disagree": 0}, "on_each_pair's_order": {"agree": 1, "disagree": 0}}, "HSE06-D3(BJ) against r²SCAN+rVV10": {"on_each_member's_sign": {"agree": 2, "disagree": 0}, "on_each_pair's_order": {"agree": 1, "disagree": 0}, "mean_difference": 0.1, "mean_absolute_difference_as_percent_of_the_mean_size": 15.5, "mean_absolute_difference_in_changes_between_members_as_percent_of_their_mean_size": 39.5}, "rev-vdW-DF2 against r²SCAN+rVV10": {"on_each_member's_sign": {"agree": 2, "disagree": 0}, "on_each_pair's_order": {"agree": 1, "disagree": 0}, "mean_difference": -0.14, "mean_absolute_difference_as_percent_of_the_mean_size": 14.4, "mean_absolute_difference_in_changes_between_members_as_percent_of_their_mean_size": 21.1}, "RPBE against r²SCAN+rVV10": {"on_each_member's_sign": {"agree": 2, "disagree": 0}, "on_each_pair's_order": {"agree": 1, "disagree": 0}, "mean_difference": 0.45, "mean_absolute_difference_as_percent_of_the_mean_size": 46.4, "mean_absolute_difference_in_changes_between_members_as_percent_of_their_mean_size": 2.6}}}]}